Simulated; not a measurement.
{"defect": "interstitial H", "place": "0.1 Å into the amorphous Al₂O₃ from interface 1, the upper cation-terminated (001) face of InP under Al₂O₃", "stack": "Al₂O₃ on In-terminated InP(001)", "series": ["interstitial H in a stack of Al₂O₃ on In-terminated InP(001), by its depth at interface 1, the upper cation-terminated (001) face of InP under Al₂O₃"], "model": "The clean cell has 262 atoms and is 11.8 × 11.8 Å in the plane. It repeats 19 Å of InP and 13 Å of amorphous Al₂O₃, with no vacuum. The cell is a periodic stack of 19 Å of InP(001), at its own r²SCAN lattice in the plane, and 13 Å of amorphous Al₂O₃, of about 3.2 g/cm³. The channel's two faces have 34 In–O and 2 In–H bonds. The film has just enough oxygen to close every shell. The learned potentials NEP89 and PET-MAD melted the film and cooled it over about 140 ps, with restraints that kept the faces' chosen bonds, the layers and a small dipole, and kept it from crystallising. It was chosen from several such quenches for a clean gap and a weak field in the channel, in r²SCAN, as Al₂O₃ on cation-terminated In₀.₅Ga₀.₅As(001), whose elements were then changed. r²SCAN made and undid 12 defects in it, to let it settle, and relaxed its atoms and its period. A real interface has many local structures, and this is only one model. The disorder of so small a cell leaves a built-in field of about 0.5 V/nm in the film, in HSE06, which shifts its levels with depth.", "method": "Plane-wave PAW DFT in our DFT code, with waves that fade out about a cutoff of 510 eV and end at 561, the one k-point (¼, ¼, ¼) and 0.01 eV of Gaussian smearing. The meta-GGA r²SCAN and the screened hybrid HSE06 each relaxed all the atoms, at a fixed lattice. The learned potential PET-MAD, which knows no charge, relaxed 74 starts near this site and proposed 26 forms. Rough neutral single points, and then the relaxed states' orbitals, suggested which charges could be stable with the Fermi level between about -1.6 and 2.9 eV on HSE06's scale below. No charge past ±4 was tried, nor past ±2 in a cell that differs from the clean one only by an O atom or an added H. r²SCAN relaxed the likeliest forms, and some that were built by rule, with the charge +1, 0 or −1. In each charge that it held, it also relaxed any new form among the lowest two that another learned potential found from those forms and 32 or more distortions. That search had two rounds, whose starts and forms are counted together, repeats included. The second had more and other distortions, and handed up to twice as many forms to r²SCAN. HSE06 relaxed the lowest of them and further starts, with the charge +1, 0 or −1. Each charge's lowest state was then solved again, in every functional, with a free spin and a search for lower electronic states. A charge counts only if it stays at the defect. Its periodic images are removed by this study's own solution of Komsa and Pasquarello's model, with a Gaussian charge and a fitted dipole between layers of calculated permittivity, lined up at the far atoms. As a check, HSE06 relaxed each state again in a cell of twice the area, without that search. A layer's band edges are calculated apart, in the same functional on a k-mesh, and lined up by the potential at its inner atoms. They are the bulk material's, and lack a thin layer's confinement, though a monolayer's are those of the lone sheet. A crystal's have r²SCAN's shift from spin–orbit coupling, which nothing else has, and a glass's lie in the tails of its bands. No energy has vibrations or temperature.", "known_errors": "Against 10 measured levels of dangling bonds at Si and SiC under SiO₂, HSE06 was 0.58 eV off on average (28% of the gap). That failed our check, as it did no better between like cases than predicting no change. On Si its +1/0 levels were on average 0.31 eV too low (28%), and its 0/−1 levels 0.13 eV too high (12%). On SiC those of a C adatom over a second-layer C, which may not be the measured centre, were 2.01 eV too high (62%). Against 46 measured levels of main-group defects in bulk crystals, placed in the middle of such stacks' channels, HSE06 gave a value for 43, and was 0.13 eV off on average (7% of the gap). That missed our marks, but beat predicting no change between like cases. Against 24 measured levels of transition metals placed likewise, HSE06 was 0.18 eV off on average (13% of the gap). That passed our check. Against 9 measured levels in insulators, which are less surely assigned, HSE06 gave a value for 7, and was 0.54 eV off on average (8% of the insulator's calculated gap), mostly too low. That missed our marks, but beat predicting no change between like cases. Against 36 measured valence offsets at insulators, HSE06 was 0.73 eV off on average (36% of their size), mostly too low. That missed our marks, but beat predicting no change between like cases. HSE06's isotropic hyperfine couplings were a median of 22% from 9 measured ones. That missed our marks, but beat predicting no change between like cases. This stack's HSE06 barrier for electrons from the valence edge of InP into amorphous Al₂O₃, as a mean over its interfaces, is 0.16 eV (4%) over the median of 2 laboratories' measurements, which span 0.6 eV. A 4×4 k-mesh moved r²SCAN's formation energies of seven defects by up to 0.03 eV (about 1%) in a stack on Si that is 12 Å wide, and a Si vacancy's by 0.18 eV (about 5%) in one of 11 Å. The search for forms had one round unless the method says two, and it can miss a lower one, above all in a glass. After one round, a harder search put some charge over 0.1 eV lower in r²SCAN in 18 of 70 random defects, by 0.55 eV on average (19% of those formation energies) and up to 1.3. After two, a third round did so in 8 of 50 others, by 0.47 eV on average (23% of those formation energies) and up to 1.0. A state with fewer than two unpaired electrons had our DFT code's light search for lower electronic states, and its standard one lowered none of 180 such states. In 139 defects, VASP's r²SCAN levels on the same structures differed by 0.02 eV on average (0.8% of the first layer's HSE06 gap).", "notes": ["In charge +1 the atoms ended in different forms in HSE06 and r²SCAN, so part of their difference is one of structure.", "In HSE06's charge −1 the H is no atom or hydride, but still a proton on an anion, and each electron beyond charge +1 lies on the stack's own atoms beside it.", "The defect may have further levels in its own layer's wider gap, since a charge whose orbital lies in the bands of InP can't be kept on it here.", "At a level outside the gap of InP, one of the two charges would in time give its carrier to those bands. It stays at the defect here, since this thin cell's gap is wider or its own atoms hold it."], "conventions": "Edges, levels and orbitals count from each functional's own valence edge of InP, where that layer comes nearest to the defect. A formation energy has the Fermi level there, and exchanges atoms with H₂ molecules. Atoms keep their numbers in the clean stack. The near atoms' places count from the defect's centre, with z across the layers. Each is at its periodic image nearest that, so a bond may cross the cell's edge. An IAO charge is an atom's charge in our DFT code's intrinsic atomic orbitals. A distortion includes any shift of whole layers against each other, which so small a cell can exaggerate.", "band_edges_eV": {"HSE06": {"InP": {"valence": 0.0, "conduction": 1.32}, "amorphous Al₂O₃": {"valence": -1.71, "conduction": 3.73}}, "HISS": {"InP": {"valence": 0.0, "conduction": 1.7}, "amorphous Al₂O₃": {"valence": -2.18, "conduction": 4.33}}, "TASK": {"InP": {"valence": 0.0, "conduction": 1.78}, "amorphous Al₂O₃": {"valence": -1.24, "conduction": 4.88}}, "r²SCAN": {"InP": {"valence": 0.0, "conduction": 1.0}, "amorphous Al₂O₃": {"valence": -1.14, "conduction": 3.23}}, "G₀W₀ from HSE06, in the bulk crystal, on HSE06's scale, with no like correction to the defect's levels": {"known_error": "G₀W₀'s edges aren't shown to be better than the hybrids'. It has no vertex terms or vibrations, its gap of Si is 1.41 eV, or 26% over the 1.12 measured at room temperature, and a start from r²SCAN made seven crystals' gaps 6 to 15% narrower.", "InP": {"valence": -0.57, "conduction": 0.9}}}, "lowest held charges as the Fermi level rises through the gap of InP": {"HSE06": ["+1"], "HISS": ["+1"], "TASK": ["+1", "−1"], "r²SCAN": ["+1"]}, "charge_transition_levels": [{"charges": "+1/−1", "eV": {"HSE06": 1.66, "HISS": 1.93, "TASK": 1.59, "r²SCAN": 1.39}, "against InP": {"over the conduction edge": ["HSE06", "HISS", "r²SCAN"], "in the gap": ["TASK"]}, "in_HSE06": {"both_charges_can_be_the_lowest": true, "mass_weighted_distortion_angstrom_root_u": 11.2, "note": "The two charges differ in their bonds, so the distortion and any relaxation energy include that rebonding, which may have a barrier.", "from the edges of InP, eV": {"over_valence": 1.66, "under_conduction": -0.34}, "from the edges of amorphous Al₂O₃, eV": {"over_valence": 3.37, "under_conduction": 2.06}, "eV in a cell of twice the area": 1.76}}], "charge_states": [{"charge": "+1", "formation_energy_eV": {"HSE06": -1.41, "HISS": -1.65, "r²SCAN": -1.05}, "in_HSE06": {"net_spin_moment_mu_B": 0, "atoms": [{"atom": "H263", "bonds_angstrom": {"O112": 0.964}, "iao_charge": 0.39}, {"atom": "In99", "bonds_angstrom": {"O105": 2.092, "O111": 2.14, "P89": 2.479, "P96": 2.742}, "bond_angles_degrees": [82.1, 103.6, 106.0, 109.6, 114.9, 139.5], "iao_charge": 0.9, "iao_charge_in_the_clean_stack": 1.0}, {"atom": "O184", "bonds_angstrom": {"Al202": 1.72, "Al143": 1.785, "Al207": 1.853}, "bond_angles_degrees": [88.0, 130.8, 132.8], "iao_charge": -0.92, "iao_charge_in_the_clean_stack": -0.9}, {"atom": "O112", "bonds_angstrom": {"H263": 0.964, "Al180": 1.824, "In100": 2.162}, "bond_angles_degrees": [98.6, 101.5, 146.2], "iao_charge": -0.77, "iao_charge_in_the_clean_stack": -0.88}, {"atom": "Al143", "bonds_angstrom": {"O105": 1.72, "O162": 1.728, "O238": 1.782, "O184": 1.785}, "bond_angles_degrees": [86.6, 96.7, 106.0, 111.7, 119.9, 129.0], "iao_charge": 1.33, "iao_charge_in_the_clean_stack": 1.32}], "new_bonds_angstrom": {"O112–H263": 0.96, "Al143–O184": 1.79}, "broken_bonds_angstrom": {"In99–O184": 3.11, "O112–Al143": 3.08}, "largest_move_of_a_host_atom_angstrom": {"within 5 Å": 0.86, "beyond": 0.5}, "included_correction_for_periodic_images_eV": 0.07, "near_atoms_angstrom": {"H263": [0.0, 0.0, 0.0], "O112": [0.26, -0.81, 0.45], "Al180": [1.38, -0.16, 1.74], "O113": [1.57, 1.45, 1.03], "In100": [0.03, -2.19, -1.2], "P91": [-1.43, -0.43, -2.24], "In97": [-2.61, 1.21, -0.53], "O107": [-1.33, 2.77, 0.04], "O235": [2.97, -0.76, 1.2], "O211": [0.41, -0.44, 3.27], "O109": [-3.1, 0.68, 1.4], "In101": [3.32, 1.04, -0.27], "O238": [-0.56, -2.7, 2.27], "Al143": [-2.0, -2.75, 1.22], "P90": [1.87, 2.09, -2.28], "O105": [-1.46, -3.34, -0.3], "In98": [0.3, 3.54, -1.06], "O162": [-3.44, -1.8, 1.32], "O184": [-2.88, -4.0, 2.14], "Al207": [-3.84, -2.63, 2.95], "In99": [-2.3, -5.23, -0.65], "P89": [-1.11, 5.22, -2.34], "P96": [-4.13, -3.74, -2.04], "O111": [-2.18, 5.41, 1.13], "Al202": [-2.4, -5.56, 2.67]}}, "change of HSE06's formation energy in a cell of twice the area, eV": -0.1, "higher_forms_without_the_electronic_search": {"r²SCAN": [{"eV_higher": 0.07, "net_spin_moment_mu_B": 0, "new_bonds_angstrom": {"O112–H263": 0.97, "Al143–O184": 1.79}, "broken_bonds_angstrom": {"In99–O184": 3.1, "O112–Al143": 3.03}}, {"eV_higher": 0.48, "net_spin_moment_mu_B": 0, "new_bonds_angstrom": {"O107–H263": 1.02}}]}}, {"charge": "−1", "formation_energy_eV": {"HSE06": 1.92, "HISS": 2.22, "r²SCAN": 1.73}, "in_HSE06": {"net_spin_moment_mu_B": 0, "atoms": [{"atom": "H263", "bonds_angstrom": {"O113": 0.972}, "iao_charge": 0.38}, {"atom": "In99", "bonds_angstrom": {"O105": 2.07, "O111": 2.171, "P89": 2.546, "P96": 2.728}, "bond_angles_degrees": [84.2, 97.3, 102.8, 105.7, 111.3, 150.2], "iao_charge": 0.9, "iao_charge_in_the_clean_stack": 1.0}, {"atom": "O184", "bonds_angstrom": {"Al202": 1.716, "Al207": 1.816, "Al143": 2.101}, "bond_angles_degrees": [86.3, 127.9, 133.4], "iao_charge": -0.91, "iao_charge_in_the_clean_stack": -0.9}, {"atom": "In101", "bonds_angstrom": {"O108": 2.344, "P95": 2.843}, "bond_angles_degrees": [105.8], "iao_charge": 0.42, "iao_charge_in_the_clean_stack": 0.97}, {"atom": "O113", "bonds_angstrom": {"H263": 0.972, "Al180": 1.853, "Al210": 1.925}, "bond_angles_degrees": [106.4, 111.8, 135.0], "iao_charge": -0.78, "iao_charge_in_the_clean_stack": -0.88}, {"atom": "O235", "bonds_angstrom": {"Al180": 1.742, "Al177": 1.751}, "bond_angles_degrees": [174.5], "iao_charge": -0.93, "iao_charge_in_the_clean_stack": -0.89}], "new_bonds_angstrom": {"O113–H263": 0.97, "Al143–O184": 2.1}, "broken_bonds_angstrom": {"In99–O184": 2.82, "In101–O113": 3.1, "In101–O235": 3.04}, "largest_move_of_a_host_atom_angstrom": {"within 5 Å": 0.63, "beyond": 0.96}, "included_correction_for_periodic_images_eV": 0.02, "near_atoms_angstrom": {"O112": [-0.38, -1.08, 0.64], "H263": [0.1, 1.58, 0.74], "Al180": [0.94, -0.46, 1.67], "O113": [0.9, 1.34, 1.24], "In100": [0.0, -2.05, -1.19], "P91": [-1.4, -0.35, -2.36], "In97": [-2.53, 1.17, -0.58], "O107": [-1.25, 2.72, 0.1], "O235": [2.52, -1.12, 1.38], "Al143": [-1.72, -2.4, 1.14], "O211": [0.26, -0.46, 3.37], "O109": [-3.14, 0.71, 1.34], "O105": [-1.44, -3.32, -0.33], "P90": [1.8, 2.18, -2.36], "O238": [-0.52, -2.78, 2.45], "In101": [3.6, 1.19, -0.27], "In98": [0.26, 3.65, -1.14], "Al210": [1.51, 2.96, 2.09], "Al177": [4.14, -1.78, 1.26], "P95": [4.58, -0.37, -2.43], "O184": [-2.79, -3.96, 2.03], "Al207": [-3.75, -2.67, 2.87], "In99": [-2.48, -5.1, -0.52], "P96": [-4.19, -3.61, -2.03], "O111": [-2.11, 5.39, 1.16], "P89": [-1.21, 5.36, -2.27], "O108": [5.43, 2.47, 0.48], "Al202": [-2.35, -5.5, 2.65]}}, "change of HSE06's formation energy in a cell of twice the area, eV": 0.09, "higher_forms_without_the_electronic_search": {"r²SCAN": [{"eV_higher": 0.6, "net_spin_moment_mu_B": 0, "new_bonds_angstrom": {"In81–H263": 2.15, "In98–H263": 2.04}}, {"eV_higher": 1.03, "net_spin_moment_mu_B": 0, "new_bonds_angstrom": {"In97–O112": 2.27, "In97–H263": 1.8, "Al143–O184": 1.82}, "broken_bonds_angstrom": {"P94–In97": 3.82, "In99–O184": 3.13, "O112–Al143": 2.78}}]}}], "charges_tried_and_not_held": {"HSE06": {"0": "the charge or a change of bonds went elsewhere in the stack"}}, "agreement_of_the_functionals": {"formation_energies_of_one_sign": "2 of 2"}, "run_times": ["r²SCAN relaxation in our DFT code (262 atoms): 101 s on 16 vCPUs (AMD EPYC).", "search of the defect's forms with the learned potential PET-MAD, 2 runs (263 atoms): 341 to 506 s each on 16 vCPUs (AMD EPYC, Intel Xeon).", "r²SCAN single point with a search for lower states in our DFT code (262 atoms): 168 s on 16 vCPUs (AMD EPYC).", "r²SCAN rough single points on the proposed forms in our DFT code, 8 runs (263 atoms): 42 to 295 s each on 16 vCPUs (AMD EPYC 9755, Intel Xeon 6975P-C, Intel Xeon Platinum 8488C).", "r²SCAN relaxation in our DFT code, 30 runs (262 to 263 atoms): 13 to 30 s each on one H100.", "relaxations with a learned potential, and not DFT, 6 runs (263 atoms): 10 to 20 s each on one shared H100.", "r²SCAN single point with a search for lower states in our DFT code, 3 runs (263 atoms): 14 to 19 s each on one H100.", "HSE06 relaxation in our DFT code (262 atoms): 233 s on 32 vCPUs (AMD EPYC).", "HSE06 single point with a search for lower states in our DFT code (262 atoms): 54 s on one H200.", "HSE06 relaxation in our DFT code, 6 runs (263 to 525 atoms): 24 to 78 s each on one H100.", "HSE06 single point with a search for lower states in our DFT code, 2 runs (263 atoms): 47 to 49 s each on one H100.", "HISS single point with a search for lower states in our DFT code, 2 runs (263 atoms): 63 to 66 s each on one H100.", "HISS single point with a search for lower states in our DFT code (262 atoms): 61 s on one H200.", "TASK single point with a search for lower states in our DFT code, 2 runs (263 atoms): 16 to 24 s each on one H100.", "TASK single point with a search for lower states in our DFT code (262 atoms): 163 s on 16 vCPUs (AMD EPYC).", "HSE06 relaxation in our DFT code (524 atoms): 54 s on one H200."]}